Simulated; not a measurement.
{"formula": "LiGeS2", "space_group": "P-1", "property": "electric field gradients and quadrupole couplings", "method": {"name": "r²SCAN", "program": "dft", "known_error": "In our tests on 74 crystals, 83 quadrupole couplings of various elements lay typically 10% from the measured ones, and within 25% four times in five, though small ones can be far off."}, "notes": ["The gradients are for atoms at rest. Vzz is the tensor's principal value of largest size. A coupling is the size of eQVzz/h, for the isotope's tabulated quadrupole moment Q (Stone, IAEA, INDC(NDS)-0833, 2021). A site's number counts its element's sites in the structure's order.", "The remaining notes are on the crystal's structure and ground state.", "The gap in r²SCAN is typically 20 to 30% too narrow, by our tests."], "caution": "Some of these results are doubtful; see the notes after them.", "structure": {"cell": {"a": 6.642, "b": 8.523, "c": 10.348, "alpha": 72.71, "beta": 75.08, "gamma": 66.81}, "sites": [["Li", "1a", 0, 0, 0], ["Li", "1f", 0.5, 0, 0.5], ["Li", "2i", 0.007, 0.649, 0.3093], ["Li", "2i", 0.4741, 0.3096, 0.1758], ["Ge", "2i", 0.0441, 0.0186, 0.2964], ["Ge", "2i", 0.0568, 0.7408, 0.5964], ["Ge", "2i", 0.067, 0.6201, 0.946], ["S", "2i", 0.2204, 0.3259, 0.4131], ["S", "2i", 0.2339, 0.1339, 0.0992], ["S", "2i", 0.2357, 0.0185, 0.7447], ["S", "2i", 0.2545, 0.6621, 0.0666], ["S", "2i", 0.2759, 0.5396, 0.7473], ["S", "2i", 0.2906, 0.7698, 0.3955]], "relaxed_in": "r²SCAN", "starting_structure": "a guess, made by putting other elements into another crystal's structure, and relaxing or resizing it with learned potentials"}, "values": {"sites": {"Li1": {"Vzz_1e21_V_per_m2": 0.098, "asymmetry": 0.19, "Vzz_axis": "towards a neighbouring S", "isotope": "7Li", "quadrupole_coupling_size_MHz": 0.095, "highest_NQR_line_MHz": 0.048}, "Li2": {"Vzz_1e21_V_per_m2": 0.192, "asymmetry": 0.23, "Vzz_axis": "at 89° to its shortest bond (to S)", "isotope": "7Li", "quadrupole_coupling_size_MHz": 0.186, "highest_NQR_line_MHz": 0.094}, "Li3": {"Vzz_1e21_V_per_m2": 0.153, "asymmetry": 0.54, "Vzz_axis": "towards a neighbouring S", "isotope": "7Li", "quadrupole_coupling_size_MHz": 0.148, "highest_NQR_line_MHz": 0.077}, "Li4": {"Vzz_1e21_V_per_m2": 0.109, "asymmetry": 0.54, "Vzz_axis": "towards a neighbouring S", "isotope": "7Li", "quadrupole_coupling_size_MHz": 0.106, "highest_NQR_line_MHz": 0.055}, "Ge1": {"Vzz_1e21_V_per_m2": -8.74, "asymmetry": 0.69, "isotope": "73Ge", "quadrupole_coupling_size_MHz": 41.4, "highest_NQR_line_MHz": 6.63}, "Ge2": {"Vzz_1e21_V_per_m2": -8.66, "asymmetry": 0.65, "isotope": "73Ge", "quadrupole_coupling_size_MHz": 41.1, "highest_NQR_line_MHz": 6.6}, "Ge3": {"Vzz_1e21_V_per_m2": -9.32, "asymmetry": 0.84, "isotope": "73Ge", "quadrupole_coupling_size_MHz": 44.2, "highest_NQR_line_MHz": 6.92}, "S1": {"Vzz_1e21_V_per_m2": 16.3, "asymmetry": 0.11, "isotope": "33S", "quadrupole_coupling_size_MHz": 27.3, "highest_NQR_line_MHz": 13.7}, "S2": {"Vzz_1e21_V_per_m2": -15.2, "asymmetry": 0.35, "isotope": "33S", "quadrupole_coupling_size_MHz": 25.5, "highest_NQR_line_MHz": 13.0}, "S3": {"Vzz_1e21_V_per_m2": 16.1, "asymmetry": 0.14, "isotope": "33S", "quadrupole_coupling_size_MHz": 27.0, "highest_NQR_line_MHz": 13.6}, "S4": {"Vzz_1e21_V_per_m2": 16.2, "asymmetry": 0.09, "isotope": "33S", "quadrupole_coupling_size_MHz": 27.2, "highest_NQR_line_MHz": 13.6}, "S5": {"Vzz_1e21_V_per_m2": -15.1, "asymmetry": 0.5, "isotope": "33S", "quadrupole_coupling_size_MHz": 25.4, "highest_NQR_line_MHz": 13.2}, "S6": {"Vzz_1e21_V_per_m2": -15.7, "asymmetry": 0.47, "isotope": "33S", "quadrupole_coupling_size_MHz": 26.4, "highest_NQR_line_MHz": 13.7}}}, "ground_state": {"method": "r²SCAN", "program": "dft", "energy_above_hull_meV_per_atom": 31, "magnetic_order": "none"}, "notes_on_the_results": {"notes": ["Where the asymmetry is near 1, Vzz's sign and axis say little."]}, "run_times": {"this_property": ["r²SCAN single point with electric field gradients (24 atoms, 90 k-points): 20 s on 16 vCPUs (Intel Xeon)."]}}